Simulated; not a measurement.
{"series": "I2*, on the clean faces of conductors", "what_changes": "the face", "about": "These values are gathered from the members' own records, and the series may have further members that aren't given here. A pair of members is compared in the methods that have both. The methods disagree on it if two put it in opposite orders, each by more than any stated margin, and it's otherwise too close to tell if one is within that margin. Signs are counted likewise. A percentage is null where the mean size is within the margin. Agreement between methods doesn't show that they're right.", "quantities": [{"quantity": "the energy of I2(g) → I2*, in eV", "methods_and_checks": ["Plane-wave PAW DFT. rev-vdW-DF2 made the structures and vibrations, from starts that learned potentials proposed, and r²SCAN+rVV10, optB88-vdW and RPBE are single points on those structures. optB88-vdW is close kin to rev-vdW-DF2, so their agreement shows little, and RPBE has no dispersion, so it binds large fragments too weakly. A star marks what is adsorbed. Each fragment is alone in its cell on a clean face, where a film that grows is crowded and rough. Energies are electronic, with no zero-point energy unless they say so. Against 9 binding energies of H, O and small molecules on Ru, Rh and Ir, derived from measurements, the mean absolute error was 0.33 eV (29% of the mean size) in rev-vdW-DF2, 0.49 (43%) in r²SCAN+rVV10, 0.33 (29%) in optB88-vdW and 0.29 (25%) in RPBE. In rev-vdW-DF2, all of them were too strong. RPBE's error is mostly that of NH₃ and two alkanes, which it binds too weakly or not at all. In rev-vdW-DF2, 7 differences between them of over 0.2 eV (0.61 on average) were 25% off, and 100% had the right sign. So rev-vdW-DF2 missed our pass mark (0.2 eV and 25%, with differences under 50% off and 85% right in sign). Trends between faces are barely tested. No measured case had a halogen, a precursor or a large ligand, or was on Mo or a compound."], "members": [{"member": "Al₃Ta(110)", "note": "In DFT 4 of its 5 starts didn't stay whole, and the lowest of those became 2 I*, so this minimum may be a high and short-lived one, whose energy is no guide to how strongly the face binds it.", "rev-vdW-DF2": -1.47, "r²SCAN+rVV10": -1.51, "optB88-vdW": -1.51, "RPBE": -1.04}, {"member": "CoSi₂(111)", "note": "In DFT 2 of its 5 starts didn't stay whole, and the lowest of those became 2 I*, so this minimum may be a high and short-lived one, whose energy is no guide to how strongly the face binds it.", "rev-vdW-DF2": -1.12, "r²SCAN+rVV10": -1.2, "optB88-vdW": -1.13, "RPBE": -0.55}, {"member": "D0₂₃-ZrAl₃(110)", "note": "In DFT 1 of its 4 starts didn't stay whole, and the lowest of those became 2 I*, so this minimum may be a high and short-lived one, whose energy is no guide to how strongly the face binds it.", "rev-vdW-DF2": -1.55, "r²SCAN+rVV10": -1.59, "optB88-vdW": -1.59, "RPBE": -1.1}, {"member": "IrSi(011)", "note": "In DFT 3 of its 5 starts didn't stay whole, and the lowest of those became 2 I*, so this minimum may be a high and short-lived one, whose energy is no guide to how strongly the face binds it.", "rev-vdW-DF2": -1.13, "r²SCAN+rVV10": -1.32, "optB88-vdW": -1.1, "RPBE": -0.56}, {"member": "MnP-type RhSi(011)", "note": "In DFT 4 of its 5 starts didn't stay whole, and the lowest of those became 2 I*, so this minimum may be a high and short-lived one, whose energy is no guide to how strongly the face binds it.", "rev-vdW-DF2": -1.16, "r²SCAN+rVV10": -1.25, "optB88-vdW": -1.2, "RPBE": -0.61}, {"member": "NbSi₂(10-12)", "note": "In DFT 1 of its 2 starts didn't stay whole, and the lowest of those became 2 I*, so this minimum may be a high and short-lived one, whose energy is no guide to how strongly the face binds it.", "rev-vdW-DF2": -0.74, "r²SCAN+rVV10": -0.73, "optB88-vdW": -0.76, "RPBE": -0.29}, {"member": "NiSi(111)", "note": "In DFT 4 of its 5 starts didn't stay whole, and the lowest of those became 2 I*, so this minimum may be a high and short-lived one, whose energy is no guide to how strongly the face binds it.", "rev-vdW-DF2": -1.0, "r²SCAN+rVV10": -1.05, "optB88-vdW": -1.01, "RPBE": -0.5}, {"member": "NiSi₂(111)", "rev-vdW-DF2": -0.95, "r²SCAN+rVV10": -0.95, "optB88-vdW": -0.98, "RPBE": -0.45}, {"member": "TaSi₂(10-12)", "rev-vdW-DF2": -0.74, "r²SCAN+rVV10": -0.73, "optB88-vdW": -0.77, "RPBE": -0.29}, {"member": "hexagonal MoSi₂(10-11)", "note": "In DFT 2 of its 4 starts didn't stay whole, and the lowest of those became 2 I*, so this minimum may be a high and short-lived one, whose energy is no guide to how strongly the face binds it.", "rev-vdW-DF2": -0.98, "r²SCAN+rVV10": -0.96, "optB88-vdW": -1.0, "RPBE": -0.34}, {"member": "tetragonal MoSi₂(112)", "rev-vdW-DF2": -1.27, "r²SCAN+rVV10": -1.38, "optB88-vdW": -1.3, "RPBE": -0.79}, {"member": "tetragonal WSi₂(112)", "note": "In DFT 1 of its 5 starts didn't stay whole, and the lowest of those became 2 I*, so this minimum may be a high and short-lived one, whose energy is no guide to how strongly the face binds it.", "rev-vdW-DF2": -1.25, "r²SCAN+rVV10": -1.39, "optB88-vdW": -1.27, "RPBE": -0.77}, {"member": "γ-TiAl(110)", "rev-vdW-DF2": -1.29, "r²SCAN+rVV10": -1.33, "optB88-vdW": -1.34, "RPBE": -0.9}], "agreement": {"margin": 0.05, "all methods but RPBE": {"on_each_member's_sign": {"agree": 13, "disagree": 0}, "on_each_pair's_order": {"agree": 67, "disagree": 2, "too_close_to_tell": 9}}, "all methods": {"on_each_member's_sign": {"agree": 13, "disagree": 0}, "on_each_pair's_order": {"agree": 64, "disagree": 2, "too_close_to_tell": 12}}, "r²SCAN+rVV10 against rev-vdW-DF2": {"on_each_member's_sign": {"agree": 13, "disagree": 0}, "on_each_pair's_order": {"agree": 67, "disagree": 0, "too_close_to_tell": 11}, "mean_difference": -0.0569, "mean_absolute_difference_as_percent_of_the_mean_size": 5.6, "mean_absolute_difference_in_changes_between_members_as_percent_of_their_mean_size": 25.3}, "optB88-vdW against rev-vdW-DF2": {"on_each_member's_sign": {"agree": 13, "disagree": 0}, "on_each_pair's_order": {"agree": 68, "disagree": 0, "too_close_to_tell": 10}, "mean_difference": -0.0238, "mean_absolute_difference_as_percent_of_the_mean_size": 2.5, "mean_absolute_difference_in_changes_between_members_as_percent_of_their_mean_size": 7.4}, "RPBE against rev-vdW-DF2": {"on_each_member's_sign": {"agree": 13, "disagree": 0}, "on_each_pair's_order": {"agree": 65, "disagree": 0, "too_close_to_tell": 13}, "mean_difference": 0.497, "mean_absolute_difference_as_percent_of_the_mean_size": 44.1, "mean_absolute_difference_in_changes_between_members_as_percent_of_their_mean_size": 27.5}}}]}